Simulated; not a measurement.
{"formula": "C10H28Cl2N2O2S2", "space_group": "P-1", "property": "spin–orbit splittings at the band edges", "method": {"name": "r²SCAN with spin–orbit coupling", "program": "dft", "known_error": "In our tests on 11 semiconductors with no atom heavier than tellurium, r²SCAN's split-off energies were typically 5% under the measured ones (in Carrier and Wei, arXiv:cond-mat/0403409), while its gaps are usually too narrow, and its spin splittings have had only one test against measurement (Sakano et al., arXiv:1205.3005)."}, "notes": ["The bands, and so the gap, were made self-consistent with spin–orbit coupling, with no atom moved.", "The crystal has an inversion, which with time reversal keeps every level twofold, so no band's spins are split.", "Coordinates of k are in the reciprocal axes of the conventional cell.", "The remaining notes are on the crystal's structure and ground state.", "In a crystal of molecules, the gap in r²SCAN+rVV10 was typically 35 to 45% narrower than by G₀W₀ in our tests."], "structure": {"cell": {"a": 5.778, "b": 7.952, "c": 9.388, "alpha": 90.21, "beta": 78.66, "gamma": 75.34}, "sites": [["C", "2i", 0.0743, 0.3189, 0.4511], ["C", "2i", 0.1103, 0.5519, 0.6165], ["C", "2i", 0.1182, 0.7222, -0.0006], ["C", "2i", 0.2516, 0.4039, 0.5045], ["C", "2i", 0.4197, 0.7337, 0.1822], ["H", "2i", 0.0144, 0.5001, 0.7121], ["H", "2i", -0.032, 0.7938, 0.0849], ["H", "2i", 0.0213, 0.7381, 0.4573], ["H", "2i", 0.0741, 0.7494, 0.8931], ["H", "2i", 0.0869, 0.1012, 0.3266], ["H", "2i", 0.1667, 0.5827, 0.0158], ["H", "2i", 0.234, 0.6183, 0.6532], ["H", "2i", 0.2923, 0.2143, 0.2481], ["H", "2i", 0.2518, 0.7949, 0.2603], ["H", "2i", 0.3476, 0.0899, 0.3868], ["H", "2i", 0.3552, 0.4547, 0.4116], ["H", "2i", 0.3825, 0.3064, 0.5505], ["H", "2i", 0.4278, 0.2221, 0.7931], ["H", "2i", 0.455, 0.592, 0.1784], ["O", "2i", 0.4093, 0.3092, 0.1005], ["N", "2i", 0.2098, 0.1703, 0.3456], ["S", "2i", 0.3759, 0.8058, 1.0063], ["Cl", "2i", 0.2202, 0.993, 0.6748]], "relaxed_in": "r²SCAN+rVV10", "starting_structure": "a measured one from the Crystallography Open Database"}, "values": {"r²SCAN_gap_without_the_coupling_eV": 5.06, "r²SCAN_gap_with_the_coupling_eV": 5.06, "valence_top_at": "zone-boundary point k = (0, 0, 0.5)", "conduction_bottom_at": "near k = (0.29, −0.17, 0.21)", "valence_spin_splitting_meV": 0, "valence_spin_splitting_coefficient_α_eV_Å": 0, "conduction_spin_splitting_meV": 0, "conduction_spin_splitting_coefficient_α_eV_Å": 0}, "ground_state": {"method": "r²SCAN+rVV10", "program": "dft", "energy_above_hull_meV_per_atom": 99, "magnetic_order": "none"}, "notes_on_the_results": {"notes": ["Without the coupling, neither edge is a threefold level that lies clear of the other bands, so no split-off energy is given.", "The remaining notes are on the crystal's structure and ground state.", "Its volume ends 7% smaller than in the measured structure from which it began. The calculation leaves out thermal and zero-point expansion."]}, "run_times": {"this_property": ["r²SCAN single point, 2 runs (46 atoms): 6 s (24 k-points) and 9 s (96 k-points) on 16 vCPUs (AMD EPYC).", "r²SCAN single point with band energies, 3 runs (46 atoms, 24 k-points): from 7 s (bands at 23 k-points) to 16 s (bands at 117 k-points) on 16 vCPUs (AMD EPYC), summing to 31 s.", "r²SCAN+SOC single point with band energies (46 atoms, 24 k-points, with a search for the band edges over many further k-points): 15 s on 16 vCPUs (AMD EPYC).", "Together these used 16 vCPU-minutes."]}}